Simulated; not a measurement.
{"film": "amorphous In–Ga–Zn oxide (In:Ga:Zn = 10:1:1)", "defect": "one added H", "method": "Plane-wave PAW DFT in VASP 6.6.1, with the potentials In_d, Ga_d_GW, Zn, O and H, at 450 eV, in a periodic amorphous cell of about 72 metal atoms, made self-consistent at the one k-point (¼, ¼, ¼). Each run begins with a rough one in PBEsol, which in a charged cell gives a BRMIX warning, as it starts from neutral atoms. Every run is a single point at a structure that r²SCAN relaxed in our DFT code, in a cell that a learned potential had quenched. A defect's structure is a minimum from a search about one site. It needn't be the lowest there, nor its charge the stable one. The cell has one defect for about 100 O, and a uniform background cancels any charge. Its O are matched to the perfect film's by the least movement, which also names any vacant site, and a distance from the defect is from the nearest of that site and its H. r²SCAN and LAK are meta-GGAs, and HSE06 is a screened hybrid. A shift is a core electron's binding energy, as XPS sees it, less its element's mean in the perfect cell. An initial-state shift has no hole, and is that of the depth of r²SCAN's 1s level, for the metals too. A shift with the hole comes from the cost in total energy of taking an electron from one atom's O 1s, In 3d, Ga 2p or Zn 2p shell and out of the cell, while the valence electrons relax, without spin, and the atoms and the other core electrons are held. That cost less the 1s level's depth is set against its mean over eight O, or two atoms of that metal, drawn at random from the perfect cell, and the difference is added to the initial-state shift. A defect's cell is aligned with the perfect one on the levels of the half of the atoms that lie furthest from the defect. The atoms described are any hydroxyl's O, the nearest metal to any H on metal and, where electrons are trapped, the nearby metal or pair of metals whose spheres gain most s electrons in r²SCAN. Beside an H, those must also match the metals that hold the electrons in our DFT code. If that leaves no O or no metal, the most changed one is added, which is that within 4 Å whose 1s level the defect moves most, up or down. In, Ga and Zn count as bonded to O within 2.65, 2.35 and 2.5 Å, and to H within 2.45, 2.2 and 2.25, and H to O within 1.3. Sites with no such form, which can be most of them, give no value. Two sites that lead to one form count once, and a quantity is over those that have it in all its methods.", "film's_making": "The film is modelled by 7 cubic, periodic and stoichiometric cells of 177 atoms, with no surface and no hydrogen of their own. A learned potential cooled each from a melt, at 30 K/ps from 1,900 to 700 K, at no pressure. Most compositions were cooled more slowly, but those like this one then tend to crystallise. 1 more of this film's cells was dropped for beginning to crystallise. r²SCAN relaxed the cells to zero pressure, though a cube keeps a shear stress of about 1 GPa, and aged them: it put a vacancy (neutral, and +2) or a proton at each O, or a hydride beside each metal atom, relaxed, undid that and relaxed again, and kept any form that was over 0.04 eV lower with no O–O or metal–metal bond. A wider search can still find lower ones. A sputtered or ALD film isn't made so, and its structure may differ.", "known_errors": "An initial-state shift can have the wrong sign beside a defect: in our first 450 or so defects, r²SCAN's hole added 0.4 to 1.0 eV at a hydroxyl, and took 0.3 to 1.0 eV from a metal with trapped electrons, 0.2 ± 0.1 from a hydride's metal and 0.1 ± 0.2 from an O beside a vacancy. Beside a charged defect that was alone, with no free carriers, the shifts would be roughly 0.2 eV higher for each positive charge and lower for each negative one, which can be 100% of them, and that isn't added. The few drawn atoms leave the zero of the shifts with a hole unsure by about 0.04 eV, or 8% of a shift of 0.5 eV. In five defects' cells, a cutoff of 600 eV or four k-points moved r²SCAN's shifts by at most 0.01 eV, or 2% of their mean size. Between gases, such shifts were within about 5% of those of PySCF with all electrons, though each metal had only two or three gases. No larger cell was tried, and no second code has repeated a film.", "lab_check": "Against hydroxyls' measured O 1s shifts in eight crystalline hydroxides and oxyhydroxides, r²SCAN's were 14% (0.16 eV) off on average, mostly too small, which passes our bar of 25%. LAK's and HSE06's were 12% off. In amorphous InGaZnO₄, ZnGa₂O₄ and ZnAl₂O₄, seven separations of O 1s from a metal's line, less the same in that metal's own oxide, were 92% (0.23 eV) off in r²SCAN, which misses that bar, though the sources themselves scatter by 0.1 to 0.3 eV. The shifts of metal–metal bonds in GaSe and InSe had the right sign and were 33% too small, but are too few for a test. No shift at a vacancy or a hydride was checked.", "summary_of": "XPS shifts", "density_g/cm³": 6.57, "cells": 7, "the In 3d shift of a metal with a share of the trapped electrons at charge −1 (with two electrons trapped on metals), with the hole, in eV": {"values": 43, "how_many_of_those_are_of_a_form_that": {"is shallow in r²SCAN, and may ionise in a larger cell": 31, "is of a sort that in HSE06 is almost never as stable as charge +1, except in Ga-rich films with no In": 43, "leaves a lasting rearrangement of the film": 24, "relaxes to another structure in HSE06": 2, "lies over another that a wider search found at its site": 7}, "mean": {"r²SCAN": -0.31, "LAK": -0.34, "HSE06": -0.38}, "standard_deviation": {"r²SCAN": 0.2, "LAK": 0.22, "HSE06": 0.24}, "least": {"r²SCAN": -0.9, "LAK": -1.01, "HSE06": -1.05}, "most": {"r²SCAN": 0.0, "LAK": 0.0, "HSE06": -0.03}, "mean_by_the_atom's_neighbours,_or_for_a_hydroxyl's_H_by_its_O's": {"3 O (9 values)": {"r²SCAN": -0.38, "LAK": -0.41, "HSE06": -0.47}, "4 O (27 values)": {"r²SCAN": -0.27, "LAK": -0.3, "HSE06": -0.33}, "5 O (7 values)": {"r²SCAN": -0.38, "LAK": -0.41, "HSE06": -0.47}}}, "the In 3d shift of the most changed metal within 4 Å at charge +1, with the hole, in eV": {"values": 22, "how_many_of_those_are_of_a_form_that": {"leaves a lasting rearrangement of the film": 10, "relaxes to another structure in HSE06": 3, "lies over another that a wider search found at its site": 4}, "mean": {"r²SCAN": 0.1, "LAK": 0.09, "HSE06": 0.1}, "standard_deviation": {"r²SCAN": 0.27, "LAK": 0.28, "HSE06": 0.28}, "least": {"r²SCAN": -0.34, "LAK": -0.37, "HSE06": -0.37}, "most": {"r²SCAN": 0.57, "LAK": 0.59, "HSE06": 0.62}, "mean_by_the_atom's_neighbours,_or_for_a_hydroxyl's_H_by_its_O's": {"5 O (8 values)": {"r²SCAN": 0.19, "LAK": 0.18, "HSE06": 0.21}, "6 O (13 values)": {"r²SCAN": 0.03, "LAK": 0.03, "HSE06": 0.02}}}, "the In 3d shift of the nearest metal to an H on metal at charge −1, with the hole, in eV": {"values": 24, "how_many_of_those_are_of_a_form_that": {"is of a sort that usually isn't the lowest at this charge": 24, "leaves a lasting rearrangement of the film": 7, "relaxes to another structure in HSE06": 2, "lies over another that a wider search found at its site": 1}, "mean": {"r²SCAN": -0.09, "LAK": -0.11, "HSE06": -0.11}, "standard_deviation": {"r²SCAN": 0.24, "LAK": 0.25, "HSE06": 0.25}, "least": {"r²SCAN": -0.57, "LAK": -0.62, "HSE06": -0.61}, "most": {"r²SCAN": 0.33, "LAK": 0.33, "HSE06": 0.32}, "mean_by_the_atom's_neighbours,_or_for_a_hydroxyl's_H_by_its_O's": {"4 O and 1 H (10 values)": {"r²SCAN": 0.05, "LAK": 0.04, "HSE06": 0.04}, "5 O and 1 H (14 values)": {"r²SCAN": -0.19, "LAK": -0.21, "HSE06": -0.22}}}, "the O 1s shift of a hydroxyl's O at charge +1, with the hole, in eV": {"values": 28, "how_many_of_those_are_of_a_form_that": {"leaves a lasting rearrangement of the film": 11, "relaxes to another structure in HSE06": 3, "lies over another that a wider search found at its site": 4}, "mean": {"r²SCAN": 1.55, "LAK": 1.69, "HSE06": 1.55}, "standard_deviation": {"r²SCAN": 0.38, "LAK": 0.4, "HSE06": 0.4}, "least": {"r²SCAN": 0.79, "LAK": 0.88, "HSE06": 0.79}, "most": {"r²SCAN": 2.32, "LAK": 2.48, "HSE06": 2.35}, "mean_by_the_atom's_neighbours,_or_for_a_hydroxyl's_H_by_its_O's": {"In2 (6 values)": {"r²SCAN": 1.46, "LAK": 1.61, "HSE06": 1.47}, "In2Zn (7 values)": {"r²SCAN": 1.61, "LAK": 1.74, "HSE06": 1.61}, "In3 (13 values)": {"r²SCAN": 1.61, "LAK": 1.75, "HSE06": 1.62}}}, "the O 1s shift of a hydroxyl's O at charge −1 (with two electrons trapped on metals), with the hole, in eV": {"values": 30, "how_many_of_those_are_of_a_form_that": {"is shallow in r²SCAN, and may ionise in a larger cell": 23, "is of a sort that in HSE06 is almost never as stable as charge +1, except in Ga-rich films with no In": 30, "leaves a lasting rearrangement of the film": 18, "relaxes to another structure in HSE06": 2, "lies over another that a wider search found at its site": 5}, "mean": {"r²SCAN": 1.3, "LAK": 1.41, "HSE06": 1.27}, "standard_deviation": {"r²SCAN": 0.46, "LAK": 0.47, "HSE06": 0.47}, "least": {"r²SCAN": 0.45, "LAK": 0.53, "HSE06": 0.4}, "most": {"r²SCAN": 2.2, "LAK": 2.33, "HSE06": 2.19}, "mean_by_the_atom's_neighbours,_or_for_a_hydroxyl's_H_by_its_O's": {"In2 (7 values)": {"r²SCAN": 1.02, "LAK": 1.14, "HSE06": 1.0}, "In2Ga (3 values)": {"r²SCAN": 0.99, "LAK": 1.09, "HSE06": 0.96}, "In2Zn (8 values)": {"r²SCAN": 1.37, "LAK": 1.49, "HSE06": 1.34}, "In3 (10 values)": {"r²SCAN": 1.43, "LAK": 1.53, "HSE06": 1.41}}}, "the O 1s shift of the most changed O within 4 Å at charge −1, with the hole, in eV": {"values": 28, "how_many_of_those_are_of_a_form_that": {"is of a sort that usually isn't the lowest at this charge": 28, "leaves a lasting rearrangement of the film": 7, "relaxes to another structure in HSE06": 4, "lies over another that a wider search found at its site": 1}, "mean": {"r²SCAN": -0.12, "LAK": -0.13, "HSE06": -0.14}, "standard_deviation": {"r²SCAN": 0.42, "LAK": 0.43, "HSE06": 0.44}, "least": {"r²SCAN": -0.83, "LAK": -0.87, "HSE06": -0.86}, "most": {"r²SCAN": 0.77, "LAK": 0.78, "HSE06": 0.78}, "mean_by_the_atom's_neighbours,_or_for_a_hydroxyl's_H_by_its_O's": {"In3 (10 values)": {"r²SCAN": -0.51, "LAK": -0.52, "HSE06": -0.53}, "In3Ga (6 values)": {"r²SCAN": 0.24, "LAK": 0.23, "HSE06": 0.24}, "In4 (4 values)": {"r²SCAN": 0.19, "LAK": 0.19, "HSE06": 0.19}}}, "the Zn 2p shift of the most changed metal within 4 Å at charge +1, with the hole, in eV": {"values": 5, "mean": {"r²SCAN": 0.32, "LAK": 0.33, "HSE06": 0.33}, "standard_deviation": {"r²SCAN": 0.17, "LAK": 0.17, "HSE06": 0.19}, "least": {"r²SCAN": 0.14, "LAK": 0.14, "HSE06": 0.12}, "most": {"r²SCAN": 0.5, "LAK": 0.51, "HSE06": 0.55}}, "the change from the perfect film in the mean initial-state shift of the O other than a hydroxyl's within 4 Å of the defect at charge +1, in eV": {"values": 28, "how_many_of_those_are_of_a_form_that": {"leaves a lasting rearrangement of the film": 11, "relaxes to another structure in HSE06": 3, "lies over another that a wider search found at its site": 4}, "mean": {"r²SCAN": 0.07}, "standard_deviation": {"r²SCAN": 0.07}, "least": {"r²SCAN": -0.12}, "most": {"r²SCAN": 0.19}}, "the change from the perfect film in the mean initial-state shift of the O other than a hydroxyl's within 4 Å of the defect at charge −1 (with two electrons trapped on metals), in eV": {"values": 30, "how_many_of_those_are_of_a_form_that": {"is shallow in r²SCAN, and may ionise in a larger cell": 23, "is of a sort that in HSE06 is almost never as stable as charge +1, except in Ga-rich films with no In": 30, "leaves a lasting rearrangement of the film": 18, "relaxes to another structure in HSE06": 2, "lies over another that a wider search found at its site": 5}, "mean": {"r²SCAN": -0.03}, "standard_deviation": {"r²SCAN": 0.08}, "least": {"r²SCAN": -0.18}, "most": {"r²SCAN": 0.19}}, "the change from the perfect film in the mean initial-state shift of the O within 4 Å of the defect at charge −1, in eV": {"values": 28, "how_many_of_those_are_of_a_form_that": {"is of a sort that usually isn't the lowest at this charge": 28, "leaves a lasting rearrangement of the film": 7, "relaxes to another structure in HSE06": 4, "lies over another that a wider search found at its site": 1}, "mean": {"r²SCAN": -0.09}, "standard_deviation": {"r²SCAN": 0.1}, "least": {"r²SCAN": -0.26}, "most": {"r²SCAN": 0.09}}, "the change from the perfect film in the number of the cell's O other than a hydroxyl's with an initial-state shift of over +0.8 eV at charge +1": {"values": 28, "how_many_of_those_are_of_a_form_that": {"leaves a lasting rearrangement of the film": 11, "relaxes to another structure in HSE06": 3, "lies over another that a wider search found at its site": 4}, "mean": {"r²SCAN": 0.04}, "standard_deviation": {"r²SCAN": 0.51}, "least": {"r²SCAN": -1.0}, "most": {"r²SCAN": 1.0}}, "the change from the perfect film in the number of the cell's O other than a hydroxyl's with an initial-state shift of over +0.8 eV at charge −1 (with two electrons trapped on metals)": {"values": 30, "how_many_of_those_are_of_a_form_that": {"is shallow in r²SCAN, and may ionise in a larger cell": 23, "is of a sort that in HSE06 is almost never as stable as charge +1, except in Ga-rich films with no In": 30, "leaves a lasting rearrangement of the film": 18, "relaxes to another structure in HSE06": 2, "lies over another that a wider search found at its site": 5}, "mean": {"r²SCAN": -0.17}, "standard_deviation": {"r²SCAN": 0.79}, "least": {"r²SCAN": -1.0}, "most": {"r²SCAN": 2.0}}, "the change from the perfect film in the number of the cell's O with an initial-state shift of over +0.8 eV at charge −1": {"values": 28, "how_many_of_those_are_of_a_form_that": {"is of a sort that usually isn't the lowest at this charge": 28, "leaves a lasting rearrangement of the film": 7, "relaxes to another structure in HSE06": 4, "lies over another that a wider search found at its site": 1}, "mean": {"r²SCAN": -0.32}, "standard_deviation": {"r²SCAN": 0.55}, "least": {"r²SCAN": -1.0}, "most": {"r²SCAN": 1.0}}}